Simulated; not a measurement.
{"formula": "MgPSeS2", "space_group": "C2/m", "property": "effective masses", "method": {"name": "r²SCAN+rVV10 without spin–orbit coupling or phonons, as the bare bands' conductivity masses, averaged over each edge's carriers at 300 K", "program": "The DFT code and BoltzTraP2 26.3.1", "known_error": "In our tests against HSE06 with spin–orbit coupling, r²SCAN's mean masses were 8% off for the electrons of 12 semiconductors and 13% off for the holes of nine, which were mostly too light."}, "notes": ["The layers lie in the ab plane.", "A carrier's mass is the harmonic mean over directions.", "The distance to the next band is the least at one k-point, among the states within 0.1 eV of the edge.", "Coordinates of k are in the reciprocal axes of the conventional cell.", "The remaining notes are on the crystal's structure and ground state.", "The gap in r²SCAN+rVV10 is typically 20 to 30% too narrow, by our tests."], "values": {"electron_mass_mₑ": 0.64, "electron_masses_by_direction_mₑ": {"along a": 0.41, "along b": 0.49, "normal to the ab plane": 4.2}, "electron_mass_within_layers_mₑ": 0.45, "electron_density_of_states_mass_mₑ": 1.4, "effective_density_of_conduction_states_at_300_K_per_cm3": 4.2e+19, "conduction_bottom_at": "near k = (0.65, 0, −0.45)", "distance_to_the_next_conduction_band_eV": 0.12, "hole_mass_mₑ": 1.0, "hole_masses_by_direction_mₑ": {"at 2° from a": 0.64, "along b": 0.8, "at 2° from the normal to the ab plane": 8.0}, "hole_mass_within_layers_mₑ": 0.71, "hole_density_of_states_mass_mₑ": 2.2, "effective_density_of_valence_states_at_300_K_per_cm3": 8.1e+19, "valence_top_at": "near k = (0.61, 0, −0.6)", "distance_to_the_next_valence_band_eV": 0.13}, "structure": {"cell": {"a": 6.222, "b": 10.607, "c": 6.987, "beta": 106.26}, "sites": [["Mg", "4g", 0, 0.1696, 0], ["P", "4i", 0.4397, 0, 0.836], ["Se", "4i", 0.2545, 0, 0.2606], ["S", "8j", 0.2409, 0.3385, 0.239]], "relaxed_in": "r²SCAN+rVV10", "starting_structure": "a calculated one from the Open Quantum Materials Database"}, "ground_state": {"method": "r²SCAN+rVV10", "program": "dft", "energy_above_hull_meV_per_atom": 5, "magnetic_order": "none"}, "run_times": {"this_property": ["r²SCAN+rVV10 single point with band energies, 5 runs (10 atoms, 45 k-points): from 10 s (bands at 244 k-points) to 13 s (bands at 320 k-points) on 16 vCPUs (AMD EPYC), summing to 60 s.", "r²SCAN+rVV10 single point with band energies, 2 runs (10 atoms, 45 k-points): 8 s (bands at 2 k-points) and 10 s (bands at 10 k-points) on 4 vCPUs (AMD EPYC).", "BoltzTraP2, band interpolation and Boltzmann transport (10 atoms, 5 bands, 565 irreducible k-points): 30 s on 4 vCPUs (Intel Xeon).", "Together these used 19 vCPU-minutes."]}}